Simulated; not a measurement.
{"material": "amorphous SiO₂/largely crystalline HfO₂ with an oxide layer of 75% Pm and 25% W", "family": "dipole layers between amorphous silica and largely crystalline hafnia", "design": {"dopant": "W", "codopant": "Pm", "share": 75}, "added_cations_1e14_per_cm2": {"Pm": 5.44, "W": 1.81}, "method": "Learned potentials made this structure. NEP89 quenched the two films, and PET-MAD relaxed them, and then, with every mass set to 25 u, melted the middle of the stack at 5000 K, held it at 3200 K for 4.5 ps, cooled it to 1400 K in 9 ps and then to 100 K, and relaxed it. r²SCAN in our DFT code at 500 eV (PAW, Γ point, dipole correction) then relaxed it for up to 12 steps, towards 0.12 eV/Å. Atoms tagged 0 stayed where the potentials put them, and those tagged 2 moved as one body. The undoped stacks' and crystalline oxides' values were calculated beforehand in our DFT code, with the same PAW files. A threshold shift is the vacuum step of a blank, which is the same stack with a layer of HfO₂, less this stack's. The learned potential is poor for open 4f shells, so it melted La in place of Pm, and only the DFT relaxation tells the two apart. There Pm is trivalent, with its 4f electrons held in the core, so their levels are left out of the gap.", "check_against_measurements": "This method missed its check: for six elements, differences between mean shifts were 0.32 V off, where 0.25 was allowed and predicting no change gives 0.44. That supports a large change's direction, and not its size. The other quantities are unchecked. No measured shift was compared for Pm. No measured shift was compared for W.", "limits": "There is no silicon channel, gate metal or fixed charge, and the layer was put at the interface by hand. The potentials have no explicit long-range electrostatics. PET-MAD's energies favour large dipoles more than r²SCAN's do, so it probably exaggerates differences between layers. The slab's free faces can set its gap. The melt's height is fixed by an assumed volume for each oxide, which the added thickness mostly repeats.", "note": "This is one small glass. Its step scatters from glass to glass by 0.6 to 1.2 V, depending on the layer, so only the mean of many is a prediction. A state's shares are as our DFT code divides it among the atoms, and another division would give other shares.", "caution": "Some of these results are doubtful; see the notes after them.", "zero_of_the_shifts": "The blank only adds HfO₂ to HfO₂, which should shift nothing, yet its vacuum step lies 0.26 ± 0.05 V from that of the stack with no layer, for an unknown cause. So the zero of these shifts is unsure by about that much, and those from the blank were mostly more negative than the measured ones.", "threshold_shift_of_all_cells_V": {"mean": -0.418, "standard_error": 0.075, "cells": 128, "mean_from_the_stack_with_no_layer": -0.153}, "r2SCAN": {"vacuum_step_hafnia_less_silica_eV": -0.593, "slab_gap_eV": 3.786, "highest_filled_state_shares": {"O": 0.95, "Si": 0.0, "Hf": 0.04, "Pm": 0.02, "W": 0.0}, "lowest_empty_state_shares": {"O": 0.38, "Si": 0.0, "Hf": 0.06, "Pm": 0.05, "W": 0.51}, "threshold_shift_V": 0.046, "largest_force_left_eV_per_angstrom": 0.103, "dopants": {"Pm": {"effective_coordination_number": 5.68, "oxygen_bond_angstrom": 2.358, "share_of_its_oxygens_on_Si": 0.34, "share_of_its_oxygens_on_Hf": 0.59}, "W": {"effective_coordination_number": 4.7, "oxygen_bond_angstrom": 1.84, "share_of_its_oxygens_on_Si": 0.1, "share_of_its_oxygens_on_Hf": 0.5}}, "Si_O_Si_bridges": 43, "oxygens_on_one_Si": 10, "O_O_bonds": 0}, "structure_from_the_learned_potentials": {"cell_angstrom": [10.5, 10.5, 30.0], "elements": "O O Si Si O O O O O Si O O O Si Si Si O O Si O Si O O Si O Si O Si O O O O O O O Si Si O Si O Si Si Si O O O Si Si O Si O O O O Si O O Si O O O O O O Si O O O O O Si O Hf O O O O Hf Hf Hf O O O O O Hf O Hf O Hf O O O O Hf Hf O O Hf O O O Hf Hf Hf O O O O Hf O O Hf O O Hf Hf O O O O O O O O Hf O Hf O O O O Hf O O O Hf Hf O Hf O O Hf O Pm O Pm O O O O Pm O O Pm W O Pm O O O Pm O W O O O", "tags": "01011100010100111110101100111011011000000010000101000001101110110101001122121222111121212111222212121112122211222112112212211112111212212221121211111111111111111111111", "positions_angstrom": [[4.548, 9.423, 6.454], [9.793, 3.61, 9.498], [1.286, 8.733, 9.063], [1.61, 1.927, 10.054], [7.883, 3.909, 11.234], [3.115, 1.259, 10.559], [8.358, 1.677, 8.625], [8.595, 7.397, 7.918], [8.01, 4.345, 7.73], [4.369, 6.285, 10.481], [7.079, 8.586, 5.965], [0.607, 1.391, 11.194], [4.397, 6.359, 8.841], [4.321, 5.8, 7.345], [5.515, 8.527, 12.424], [4.136, 8.775, 15.152], [8.796, 8.489, 10.272], [0.198, 4.833, 11.583], [9.318, 4.582, 10.697], [0.946, 1.65, 8.607], [9.35, 7.307, 9.339], [2.76, 8.645, 8.376], [5.866, 1.112, 9.807], [6.271, 4.134, 11.497], [8.089, 6.135, 5.739], [7.242, 4.876, 6.385], [9.635, 7.449, 12.648], [4.485, 1.937, 9.92], [4.994, 7.981, 13.935], [6.336, 0.711, 5.483], [4.701, 7.64, 11.29], [2.91, 5.724, 11.08], [6.229, 2.314, 7.522], [5.342, 2.221, 14.336], [2.241, 3.933, 12.948], [0.662, 1.818, 6.996], [0.393, 9.435, 6.389], [3.767, 2.085, 8.456], [6.037, 2.273, 5.924], [2.039, 2.406, 6.42], [8.977, 3.139, 8.194], [6.831, 1.205, 8.523], [0.538, 10.356, 11.76], [0.237, 0.528, 6.09], [6.647, 10.227, 7.902], [4.456, 2.57, 5.784], [3.451, 2.866, 7.039], [8.724, 8.542, 11.915], [1.895, 8.942, 5.947], [1.845, 4.504, 11.5], [9.952, 2.892, 6.911], [6.951, 3.549, 5.413], [3.434, 4.455, 7.321], [9.718, 8.455, 5.796], [8.378, 7.651, 6.331], [5.062, 3.018, 11.047], [1.985, 3.484, 10.24], [3.227, 8.516, 6.802], [7.142, 8.421, 12.317], [0.085, 6.879, 16.17], [5.034, 10.02, 12.231], [3.613, 6.975, 6.474], [6.137, 4.368, 13.084], [5.714, 5.406, 10.728], [6.135, 9.835, 6.404], [8.856, 5.967, 10.067], [0.512, 7.299, 9.24], [7.819, 8.017, 15.191], [0.296, 9.447, 8.002], [5.799, 5.492, 6.779], [6.336, 3.46, 14.421], [1.233, 9.464, 10.525], [1.46, 0.094, 23.058], [5.294, 8.848, 22.578], [2.421, 1.791, 14.764], [0.091, 0.097, 24.53], [1.276, 7.045, 21.0], [9.297, 1.843, 24.158], [1.459, 7.094, 23.056], [9.297, 8.842, 24.16], [3.797, 3.632, 20.594], [2.498, 8.698, 14.987], [6.401, 0.204, 20.9], [1.529, 8.852, 18.832], [5.34, 7.097, 24.536], [0.329, 8.821, 20.439], [8.151, 0.093, 24.586], [4.846, 5.42, 20.307], [2.571, 1.844, 22.774], [0.07, 5.502, 20.42], [3.631, 1.907, 18.807], [1.016, 5.196, 18.714], [0.092, 7.096, 24.531], [8.151, 3.594, 24.585], [4.044, 8.842, 24.161], [6.708, 7.094, 23.062], [1.41, 0.139, 20.919], [0.044, 5.349, 22.573], [1.805, 3.809, 15.052], [7.819, 1.844, 22.774], [4.045, 7.259, 20.198], [7.832, 1.275, 16.488], [7.47, 3.664, 19.079], [1.459, 3.594, 23.057], [2.355, 0.225, 18.937], [8.151, 7.093, 24.587], [5.34, 0.096, 24.535], [7.82, 5.345, 22.773], [4.042, 10.327, 20.005], [5.034, 1.876, 20.388], [7.822, 8.843, 22.774], [5.34, 3.596, 24.537], [4.043, 5.343, 24.163], [2.274, 5.732, 15.227], [0.972, 3.617, 20.84], [4.044, 1.842, 24.163], [1.377, 0.085, 15.261], [9.496, 10.351, 20.246], [0.045, 8.848, 22.574], [5.293, 5.348, 22.579], [6.583, 8.606, 18.951], [0.091, 3.595, 24.529], [2.899, 3.594, 24.585], [6.5, 6.997, 20.984], [1.072, 1.832, 18.887], [10.424, 1.686, 20.498], [6.377, 3.559, 20.845], [6.709, 0.093, 23.063], [8.756, 2.28, 19.679], [8.205, 6.823, 17.371], [5.959, 4.27, 15.753], [2.899, 0.093, 24.585], [5.252, 8.792, 20.481], [0.044, 1.848, 22.572], [2.573, 8.844, 22.77], [10.368, 1.294, 15.905], [9.296, 5.344, 24.159], [6.708, 3.594, 23.062], [5.293, 1.849, 22.579], [2.403, 3.629, 18.967], [9.268, 9.276, 17.597], [2.898, 7.093, 24.584], [7.708, 6.897, 19.328], [2.572, 5.344, 22.772], [7.761, 0.192, 18.757], [3.667, 5.204, 18.61], [6.25, 6.495, 16.14], [4.502, 10.332, 15.125], [10.374, 3.753, 15.196], [9.5, 10.0, 12.134], [6.302, 5.42, 18.773], [4.387, 1.789, 16.532], [1.484, 10.279, 13.078], [2.481, 0.159, 16.946], [1.01, 7.22, 13.901], [8.99, 2.536, 15.915], [8.674, 5.064, 19.919], [2.345, 6.812, 17.494], [7.927, 3.013, 14.449], [6.164, 2.085, 18.676], [9.492, 7.42, 19.99], [3.808, 1.145, 12.983], [8.619, 3.648, 17.276], [9.261, 8.131, 16.246], [4.438, 7.889, 16.493], [10.344, 9.161, 15.089], [2.592, 3.419, 16.878]]}, "structure_after_r2SCAN": {"cell_angstrom": [10.5, 10.5, 30.0], "elements": "O O Si Si O O O O O Si O O O Si Si Si O O Si O Si O O Si O Si O Si O O O O O O O Si Si O Si O Si Si Si O O O Si Si O Si O O O O Si O O Si O O O O O O Si O O O O O Si O Hf O O O O Hf Hf Hf O O O O O Hf O Hf O Hf O O O O Hf Hf O O Hf O O O Hf Hf Hf O O O O Hf O O Hf O O Hf Hf O O O O O O O O Hf O Hf O O O O Hf O O O Hf Hf O Hf O O Hf O Pm O Pm O O O O Pm O O Pm W O Pm O O O Pm O W O O O", "tags": "01011100010100111110101100111011011000000010000101000001101110110101001122121222111121212111222212121112122211222112112212211112111212212221121211111111111111111111111", "positions_angstrom": [[4.548, 9.423, 6.454], [9.764, 3.618, 9.511], [1.286, 8.733, 9.063], [1.592, 1.966, 10.049], [7.86, 3.956, 11.256], [3.093, 1.326, 10.59], [8.358, 1.677, 8.625], [8.595, 7.397, 7.918], [8.01, 4.345, 7.73], [4.355, 6.322, 10.473], [7.079, 8.586, 5.965], [0.556, 1.426, 11.153], [4.397, 6.359, 8.841], [4.321, 5.8, 7.345], [5.412, 8.646, 12.332], [3.902, 8.755, 15.004], [8.777, 8.519, 10.231], [0.196, 4.875, 11.574], [9.299, 4.605, 10.708], [0.946, 1.65, 8.607], [9.348, 7.318, 9.34], [2.76, 8.645, 8.376], [5.857, 1.119, 9.797], [6.245, 4.176, 11.495], [8.089, 6.135, 5.739], [7.242, 4.876, 6.385], [9.449, 7.423, 12.604], [4.481, 1.946, 9.925], [4.882, 8.027, 13.831], [6.336, 0.711, 5.483], [4.635, 7.726, 11.202], [2.909, 5.736, 11.059], [6.229, 2.314, 7.522], [5.049, 2.357, 14.408], [2.239, 3.846, 12.852], [0.662, 1.818, 6.996], [0.393, 9.435, 6.389], [3.767, 2.085, 8.456], [6.037, 2.273, 5.924], [2.039, 2.406, 6.42], [8.977, 3.139, 8.194], [6.831, 1.205, 8.523], [0.503, 10.382, 11.7], [0.237, 0.528, 6.09], [6.647, 10.227, 7.902], [4.456, 2.57, 5.784], [3.451, 2.866, 7.039], [8.637, 8.58, 11.87], [1.895, 8.942, 5.947], [1.837, 4.524, 11.454], [9.952, 2.892, 6.911], [6.951, 3.549, 5.413], [3.434, 4.455, 7.321], [9.718, 8.455, 5.796], [8.378, 7.651, 6.331], [5.055, 3.06, 11.005], [1.939, 3.532, 10.171], [3.227, 8.516, 6.802], [7.037, 8.56, 12.205], [-0.154, 6.932, 16.118], [4.903, 10.128, 12.163], [3.613, 6.975, 6.474], [6.029, 4.386, 13.069], [5.711, 5.475, 10.754], [6.135, 9.835, 6.404], [8.846, 5.977, 10.049], [0.512, 7.299, 9.24], [7.599, 8.137, 14.988], [0.296, 9.447, 8.002], [5.799, 5.492, 6.779], [6.18, 3.485, 14.421], [1.221, 9.493, 10.494], [1.119, 0.078, 22.788], [4.954, 8.832, 22.308], [2.248, 1.772, 14.662], [-0.25, 0.082, 24.26], [0.936, 7.032, 20.736], [8.956, 1.827, 23.888], [1.118, 7.078, 22.786], [8.956, 8.826, 23.89], [3.473, 3.634, 20.386], [2.279, 8.596, 14.825], [6.088, 0.204, 20.629], [1.213, 8.804, 18.581], [4.999, 7.081, 24.267], [-0.028, 8.786, 20.169], [7.811, 0.077, 24.316], [4.538, 5.4, 20.033], [2.231, 1.828, 22.504], [-0.278, 5.489, 20.15], [3.283, 1.881, 18.658], [0.737, 5.225, 18.483], [-0.249, 7.081, 24.261], [7.81, 3.578, 24.315], [3.703, 8.826, 23.892], [6.367, 7.078, 22.793], [1.053, 0.105, 20.665], [-0.296, 5.334, 22.303], [1.587, 3.769, 14.907], [7.479, 1.828, 22.504], [3.736, 7.262, 19.837], [7.703, 1.216, 16.421], [7.146, 3.64, 18.727], [1.118, 3.578, 22.787], [2.032, 0.189, 18.767], [7.81, 7.077, 24.317], [4.999, 0.08, 24.265], [7.48, 5.329, 22.504], [3.716, 10.296, 19.808], [4.736, 1.872, 20.139], [7.481, 8.827, 22.504], [4.999, 3.58, 24.267], [3.703, 5.327, 23.893], [2.0, 5.694, 15.157], [0.63, 3.599, 20.574], [3.704, 1.827, 23.894], [1.228, 0.049, 15.099], [9.14, 10.332, 20.014], [-0.296, 8.832, 22.304], [4.953, 5.333, 22.309], [6.302, 8.635, 18.702], [-0.25, 3.579, 24.259], [2.558, 3.579, 24.315], [6.16, 6.982, 20.716], [0.731, 1.791, 18.646], [10.051, 1.668, 20.229], [6.054, 3.551, 20.532], [6.368, 0.077, 22.793], [8.358, 2.242, 19.459], [7.908, 6.856, 17.116], [5.991, 4.412, 15.704], [2.559, 0.078, 24.315], [4.943, 8.771, 20.206], [-0.296, 1.833, 22.302], [2.232, 8.828, 22.5], [10.227, 1.244, 15.726], [8.955, 5.328, 23.889], [6.367, 3.578, 22.793], [4.952, 1.833, 22.309], [2.071, 3.615, 18.784], [8.96, 9.338, 17.441], [2.558, 7.078, 24.314], [7.369, 6.872, 19.062], [2.231, 5.328, 22.502], [7.42, 0.199, 18.591], [3.35, 5.162, 18.379], [6.049, 6.628, 15.834], [4.186, 10.334, 14.956], [10.157, 3.699, 14.935], [9.479, 10.004, 12.096], [5.985, 5.416, 18.493], [3.998, 1.729, 16.435], [1.479, 10.331, 12.985], [2.293, 0.102, 16.793], [0.72, 7.172, 13.973], [8.831, 2.456, 15.761], [8.337, 5.03, 19.611], [2.112, 6.808, 17.386], [7.697, 2.845, 14.327], [5.817, 2.032, 18.362], [9.142, 7.378, 19.763], [3.684, 1.223, 12.978], [8.534, 3.602, 17.104], [9.008, 8.2, 16.097], [4.207, 7.86, 16.338], [10.157, 9.151, 14.936], [2.333, 3.346, 16.717]]}, "notes_on_the_results": {"known_limit": "Where our DFT code holds a lanthanide's 4f shell in the core, it uses pslibrary's PAW files with an added f projector. That projector was set by agreement with VASP, so a repeat in VASP isn't wholly independent. "}, "run_times": ["melt and quench of 2 cells with the learned potential PET-MAD, 64 runs (167 atoms): 3,200 to 5,192 s each on 4 vCPUs (AMD EPYC, Intel Xeon).", "r²SCAN relaxation in our DFT code, 128 runs (167 atoms): 168 to 844 s each on 16 vCPUs (AMD EPYC, Intel Xeon).", "HSE06 single point in our DFT code, 4 runs (167 atoms): 476 to 1,114 s each on 16 vCPUs (AMD EPYC, Intel Xeon)."]}